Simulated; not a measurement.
{"formula": "KNaAg2Se2", "space_group": "P-3m1", "property": "band gap", "method": {"name": "HSE06, without phonons or spin–orbit coupling, but for the values that name the coupling", "program": "dft", "known_error": "In our tests on 80 compounds of Cu or Ag, HSE06 missed the measured gap by 0.35 eV on average, and was usually too narrow."}, "values": {"band_gap_eV": 0.99, "gap_type": "direct", "valence_top_at": "Γ", "conduction_bottom_at": "Γ", "least_direct_gap_eV": 0.99, "band_gap_with_spin_orbit_eV": 0.95}, "structure": {"cell": {"a": 4.524, "c": 8.032}, "sites": [["K", "1a", 0, 0, 0], ["Na", "1b", 0, 0, 0.5], ["Ag", "2d", "1/3", "2/3", 0.2993], ["Se", "2d", "1/3", "2/3", 0.727]], "relaxed_in": "r²SCAN+rVV10", "starting_structure": "a calculated one from the Alexandria database"}, "ground_state": {"method": "r²SCAN+rVV10", "program": "dft", "energy_above_hull_meV_per_atom": 23, "band_gap_eV": 0.49, "magnetic_order": "none"}, "notes_on_the_results": {"notes": ["The gap with spin–orbit coupling is HSE06's, less the 0.04 eV that the coupling takes from the gap in r²SCAN on this structure."]}, "run_times": {"this_property": ["HSE06 single point with band energies (6 atoms, 144 k-points, bands at 1 k-point): 31 s on 16 vCPUs (Intel Xeon).", "HSE06 single point (6 atoms, 144 k-points): 9 s on 16 vCPUs (AMD EPYC).", "r²SCAN single point, 2 runs (6 atoms): 5 s (75 k-points) and 10 s (320 k-points) on 4 vCPUs (Intel Xeon).", "r²SCAN single point with band energies, 2 runs (6 atoms, 196 k-points): 7 s (bands at 13 k-points) and 13 s (bands at 117 k-points) on 4 vCPUs (Intel Xeon).", "r²SCAN+SOC single point with band energies (6 atoms, 144 k-points, with a search for the band edges over many further k-points): 9 s on 16 vCPUs (Intel Xeon).", "Together these used 15 vCPU-minutes.", "Of these, the runs added for a study of the band edges with spin–orbit coupling (methods run: r²SCAN, r²SCAN+SOC) used 4.7 vCPU-minutes.", "A calculation may also rest on runs that weren't added for it."]}}